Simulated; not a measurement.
{"subject": "Segregation of W in place of Al to the coincidence interface of RuAl(110) with N-terminated TiN(111)", "series": ["Guests in place of Al at the coincidence interface of RuAl(110) with N-terminated TiN(111), in which the guest changes", "W in place of Al at the interfaces of RuAl (CsCl type), in which the other material or the faces that meet changes"], "method": "Plane-wave PAW r²SCAN, at a cutoff of 510 eV, with no spin–orbit coupling, zero-point energy or entropy. The periodic cell has 303 sites and one guest for every 1.64 nm² of the interface, 8.9 Å from its images. Its size is fixed, and its second interface, whose atoms are held, is 12.1 Å away across the RuAl. The learned potential PET-MAD proposed forms at the interface from 103 starts. r²SCAN relaxed 8 of those forms, mostly the likeliest to be lowest. The perfect crystal, in a cell of 128 sites, was searched likewise. Throughout, the perfect crystal included, the guest replaces one Al atom. It may prefer another sort of site, which isn't compared here. A guest beside a vacancy wasn't tried, and a large one may lie lower there. Nor was it tried on the sites of the TiN or inside that, where it may lie lower. Relaxations ran to 0.015 eV/Å, looser than the program's default, on 3 k-points with a Gaussian smearing of 0.25 eV. Each energy is a single point on 18 k-points, at a smearing of 0.15 eV, with a search for lower electronic states, extrapolated to no smearing. In those the program solves a few k-points and interpolates to the rest, which isn't its default, and the search's trials take a coarser mesh. The other cells' meshes are about as dense. The other methods are such single points on r²SCAN's lowest structures, scaled to their own volume of RuAl: PBEsol (480 eV, lengths × 0.9975) and RPBE (480 eV, lengths × 1.0131). Neighbours are an element's atoms up to 1.25 times as far as its nearest. A segregation energy is a form's energy less that of the guest's lowest form in the perfect crystal, so a negative one means that the interface binds it. Whether the guest would dissolve or precipitate isn't tested.", "known_errors": "In our tests on 6 cases at interfaces, twice the area moved the lowest segregation energy by 0.04 eV on average (8% of the mean size, and at most 0.11 eV), and the change in the work of separation by 0.07 eV on average (8% of the mean size, and at most 0.18 eV). Harder searches on other potentials found a form over 0.05 eV lower, in the bulk or at the interface, in none of 20 random cases, and on the faces in 4 of 20. None of those tests had a compound wire or SiO2. ", "lab_check": "Too few measurements could be compared to pass or fail our segregation energies at interfaces. Against the only one, a loosely measured enthalpy at Al's interface with Al₂O₃, r²SCAN bound the guest too weakly, by 57% of the measured size.", "clean_interface": {"method": "r²SCAN", "surface_cells_of_wire_and_partner": [13, 21], "angle_between_their_shortest_lattice_vectors_deg": 11.3, "wire_strain_percent": 0, "partner_principal_strains_percent": [1.7, -1.2], "wire_thickness_A": 12.1, "partner_thickness_A": 8.9, "wire_atoms_in_a_full_layer": 26, "wire_atoms_added_at_the_interface": 0, "wires_outer_layers": [{"atoms": 26, "spacing_from_the_partners_first_layer_A": 1.68}], "pairs_across_the_interface": {"Al-N": {"shortest_A": 1.88, "within_2.3_A": {"pairs_per_nm2": 9.2, "mean_A": 2.01}}, "Al-Ti": {"shortest_A": 2.77, "within_3.37_A": {"pairs_per_nm2": 12.8, "mean_A": 3.13}}, "Ru-N": {"shortest_A": 1.94, "within_2.6_A": {"pairs_per_nm2": 14.1, "mean_A": 2.15}}, "Ru-Ti": {"shortest_A": 2.65, "within_3.67_A": {"pairs_per_nm2": 20.2, "mean_A": 3.22}}}, "work_of_separation_J_m2": 2.64, "work_of_parting_one_layer_within_the_wire_J_m2": 4.56, "found_by": "learned potentials' searches over translations and the number of the wire's formula units, with the lowest forms relaxed in r²SCAN. The orientation and termination were chosen, and the interface was kept sharp."}, "in_the_perfect_crystal": [{"form": "in place of Al", "r²SCAN": {"site_without_the_guest": {"neighbours": "8 Ru at a mean 2.58 Å and 6 Al at a mean 2.98 Å", "Voronoi_volume_A3": 13.3}, "guest_to_neighbours_A": {"Ru": [2.59, 2.59, 2.59, 2.59, 2.59, 2.59, 2.59, 2.59], "Al": [3.0, 3.0, 3.0, 3.0, 3.0, 3.0]}, "guest_Voronoi_volume_A3": 13.5, "largest_move_of_the_host_A": 0.03, "guest_Bader_charge_e": 0.91}}], "at_the_interface": [{"form": "in place of Al, 3.0 Å from the plane", "such_places_per_nm2": 0.61, "r²SCAN": {"site_without_the_guest": {"neighbours": "8 Ru at a mean 2.59 Å and 6 Al at a mean 2.98 Å", "Voronoi_volume_A3": 13.3}, "guest_to_neighbours_A": {"Ru": [2.56, 2.57, 2.57, 2.59, 2.6, 2.62, 2.63, 2.64], "Al": [2.94, 2.97, 2.99, 3.0, 3.01, 3.09]}, "guest_Voronoi_volume_A3": 13.5, "largest_move_of_the_host_A": 0.06, "guest_Bader_charge_e": 0.91, "segregation_energy_eV": 0.06}}, {"form": "in place of Al, 2.9 Å from the plane", "such_places_per_nm2": 0.61, "r²SCAN": {"site_without_the_guest": {"neighbours": "8 Ru at a mean 2.59 Å and 6 Al at a mean 2.96 Å", "Voronoi_volume_A3": 13.3}, "guest_to_neighbours_A": {"Ru": [2.56, 2.57, 2.58, 2.59, 2.59, 2.61, 2.62, 2.64], "Al": [2.98, 2.98, 2.99, 2.99, 2.99, 3.07]}, "guest_Voronoi_volume_A3": 13.5, "largest_move_of_the_host_A": 0.06, "guest_Bader_charge_e": 0.95, "segregation_energy_eV": 0.15}}, {"form": "in place of Al, 3.0 Å from the plane", "such_places_per_nm2": 0.61, "r²SCAN": {"site_without_the_guest": {"neighbours": "8 Ru at a mean 2.58 Å and 6 Al at a mean 2.98 Å", "Voronoi_volume_A3": 13.2}, "guest_to_neighbours_A": {"Ru": [2.55, 2.58, 2.58, 2.59, 2.59, 2.6, 2.62, 2.64], "Al": [2.96, 2.97, 2.99, 2.99, 3.01, 3.04]}, "guest_Voronoi_volume_A3": 13.4, "largest_move_of_the_host_A": 0.09, "guest_Bader_charge_e": 0.91, "segregation_energy_eV": 0.18}}, {"form": "in place of Al, 3.0 Å from the plane", "such_places_per_nm2": 0.61, "r²SCAN": {"site_without_the_guest": {"neighbours": "8 Ru at a mean 2.59 Å and 6 Al at a mean 2.99 Å", "Voronoi_volume_A3": 13.3}, "guest_to_neighbours_A": {"Ru": [2.55, 2.56, 2.57, 2.59, 2.59, 2.62, 2.64, 2.66], "Al": [2.97, 2.98, 2.99, 3.01, 3.03, 3.06]}, "guest_Voronoi_volume_A3": 13.5, "largest_move_of_the_host_A": 0.06, "guest_Bader_charge_e": 0.9, "segregation_energy_eV": 0.19}}, {"form": "in place of Al, 3.0 Å from the plane", "such_places_per_nm2": 0.61, "r²SCAN": {"site_without_the_guest": {"neighbours": "8 Ru at a mean 2.60 Å and 6 Al at a mean 2.96 Å", "Voronoi_volume_A3": 13.4}, "guest_to_neighbours_A": {"Ru": [2.56, 2.56, 2.57, 2.58, 2.59, 2.6, 2.63, 2.75], "Al": [2.95, 2.98, 2.99, 2.99, 3.01, 3.01]}, "guest_Voronoi_volume_A3": 13.5, "largest_move_of_the_host_A": 0.07, "guest_Bader_charge_e": 0.9, "segregation_energy_eV": 0.2}}, {"form": "in place of Al, 2.9 Å from the plane (the roomiest site)", "such_places_per_nm2": 0.61, "r²SCAN": {"site_without_the_guest": {"neighbours": "8 Ru at a mean 2.61 Å and 6 Al at a mean 2.97 Å", "Voronoi_volume_A3": 13.5}, "guest_to_neighbours_A": {"Ru": [2.54, 2.55, 2.55, 2.58, 2.59, 2.59, 2.65, 2.83], "Al": [2.97, 2.97, 2.97, 2.99, 3.01, 3.08]}, "guest_Voronoi_volume_A3": 13.6, "largest_move_of_the_host_A": 0.05, "guest_Bader_charge_e": 0.88, "segregation_energy_eV": 0.31}}, {"form": "in place of Al, 0.8 Å from the plane (the tightest site)", "such_places_per_nm2": 0.61, "r²SCAN": {"site_without_the_guest": {"neighbours": "3 N at a mean 2.30 Å, 6 Ru at a mean 2.60 Å, 1 Ti at a mean 2.77 Å and 4 Al at a mean 2.99 Å", "Voronoi_volume_A3": 11.9}, "guest_to_neighbours_A": {"N": [2.09, 2.13, 2.41], "Ru": [2.59, 2.6, 2.61, 2.61, 2.63, 2.63], "Ti": [2.77]}, "guest_Voronoi_volume_A3": 11.7, "largest_move_of_the_host_A": 0.1, "guest_Bader_charge_e": 1.39, "segregation_energy_eV": 0.48}}], "lowest_form": {"segregation_energy_eV": {"r²SCAN": 0.06, "PBEsol": 0.04, "RPBE": 0.03}, "agreement": "In r²SCAN the guest prefers the bulk. In PBEsol and RPBE the value is within 0.05 eV of zero. They span 0.03 eV, or 50% of the largest."}, "cohesion": {"method": "The cell is parted between its two materials by 13 Å of vacuum, with a dipole correction, and relaxed. The change in the work of separation is the guest's energy on the faces less that in its lowest form at the interface (Rice and Wang's measure), so a positive one strengthens it and a negative one embrittles it. This is ideal brittle parting, with no plasticity, and it matters only as far as the guest gathers there. r²SCAN relaxed 2 of the potential's forms on the faces. The two materials stay joined at the cell's second interface.", "lab_check": "This sort missed its lab check, of the sign of a guest's effect on adhesion. With the guest in the lowest form that counted on either face, r²SCAN (in some cases r²SCAN+rVV10) had the right sign in 12 of 13 cases where it lowers a measured adhesion, and in 6 of 11 where it raises one (3 of 11 before we found values on oxides' faces unsound, and stopped counting them). With the guest kept on the wire's face those were 9 of 13 and 9 of 11. Most of the measurements are loose, and a bare face can be far more reactive than a real one.", "doubts": ["Some of these results are doubtful; see the notes after them."], "with_the_guest_on_the_face_of_the_wire": {"form": "in place of Al, 2.0 Å beneath the outermost plane of the face of RuAl", "r²SCAN": {"site_without_the_guest": {"neighbours": "8 Ru at a mean 2.58 Å and 6 Al at a mean 2.97 Å", "Voronoi_volume_A3": 13.2}, "guest_to_neighbours_A": {"Ru": [2.56, 2.56, 2.59, 2.59, 2.59, 2.59, 2.63, 2.63], "Al": [2.96, 2.96, 3.0, 3.01, 3.03, 3.04]}, "guest_Voronoi_volume_A3": 13.4, "largest_move_of_the_host_A": 0.08, "guest_Bader_charge_e": 0.96, "change_in_work_function_eV": -0.01, "segregation_energy_eV": -0.05}, "change_in_work_of_separation_eV_per_guest": {"r²SCAN": -0.11, "PBEsol": -0.1, "RPBE": -0.08}, "at_this_coverage": {"r²SCAN": {"J_m2": -0.01, "percent_of_the_clean_work": -0.4}}, "agreement": "The methods agree on the sign. In r²SCAN, PBEsol and RPBE it lowers the work of this parting, which may not be the easiest. They span 0.03 eV, or 27% of the largest."}, "with_the_guest_on_the_face_of_the_other_material": "No form there counted, so there's no value, though that parting may be the easier one.", "notes_on_the_results": {"doubts": ["In r²SCAN, on the faces, the cell without the guest is magnetic, which may be an artefact."]}}, "structure": {"about": "The lowest form at the interface, relaxed in r²SCAN, in Å, from the guest outwards. The interface is normal to z.", "cell": [[-2.983, 8.436, 0.0], [-17.896, -4.218, 0.0], [0.043, -0.632, 20.997]], "atoms": "W 0.00 0.00 0.00; Ru 1.46 -2.10 0.06; Ru -1.50 -2.08 0.07; Ru 1.48 0.02 -2.10; Ru -1.50 0.03 -2.11; Ru 1.50 2.12 0.02; Ru -1.51 2.14 0.03; Ru -1.60 0.03 2.09; Ru 1.53 -0.02 2.15; Al 0.01 2.11 2.05; Al -0.01 -2.10 -2.10; Al 2.99 0.02 -0.01; Al -3.00 0.04 -0.05; Al -0.02 2.15 -2.10; Al 0.00 -2.11 2.26; N 0.99 -1.19 3.83; Al -0.08 -4.19 -0.01; Al 2.96 -2.10 -2.09; Al 2.97 2.14 2.04; Al -3.00 -2.08 -2.09; N -0.02 1.63 3.89; Al 0.01 0.03 -4.22; Al -3.05 -2.04 2.10; Al 0.02 4.23 -0.08; Al 3.00 2.15 -2.08; Al 3.02 -2.13 2.08; Al -3.01 2.19 2.06; Al -3.02 2.15 -2.09; N -1.94 -0.59 3.94; N 2.97 1.06 3.65; Ru 1.57 -4.18 2.02; Ru -1.50 -2.07 -4.19; Ru 4.44 0.03 -2.10; Ru -1.53 -4.18 -2.09; Ru 4.45 -2.08 0.04; Ru 1.48 2.13 -4.18; Ru 1.53 4.20 2.08; Ru 1.49 -2.08 -4.22; Ru -4.48 -2.07 0.04; Ru -1.58 -4.15 2.17; Ru -1.51 2.13 -4.19; Ru 4.47 2.13 0.11; Ru -4.49 0.03 -2.12; Ru 1.49 4.24 -2.11; Ru -1.52 4.25 -2.10; Ru -4.51 2.15 0.05; Ru -4.56 0.05 2.03; Ru 4.45 -0.04 2.27; Ti 1.33 0.53 4.87; N -0.97 -3.21 3.86; Al 2.99 0.03 -4.24; Al -3.05 -4.20 0.01; Al -3.02 0.03 -4.23; Al 3.01 4.27 -0.01; Ti -0.63 -1.65 5.01; Ti -1.64 1.13 4.93; N -2.94 2.20 3.94; N 3.94 -1.72 3.75; N 1.97 3.81 3.94; N 1.96 -3.89 3.93; Ti 0.29 3.36 4.81; Al 5.91 0.03 -0.02; Ti 2.30 -2.26 4.98; Al -0.01 -4.19 -4.22; Al -0.03 4.25 -4.21; Al -6.02 0.03 -0.06; N -3.95 -2.70 3.76; Ti -3.62 -1.02 4.85; N -0.31 0.01 6.21; N -4.97 0.07 3.94; Ru 4.44 -2.08 -4.21; Ru -4.50 -2.07 -4.18; Ru 4.46 2.15 -4.19; Ru -1.48 0.05 -6.32; Ru -4.50 -4.18 -2.09; Ru 4.47 4.26 -2.07; Ti 3.30 2.74 4.91; Ru -4.51 2.14 -4.21; Ru 1.50 0.06 -6.36; Ti 0.32 -4.47 4.77; Ti 4.32 -0.07 4.92; Ru -4.59 -4.09 2.26; Ru 4.47 4.29 2.18; Al 5.94 -2.07 -2.08; Al 0.02 -2.08 -6.29; Al -0.03 2.14 -6.27; Al 5.93 2.14 -2.07; Al 5.89 2.14 2.19; Al 5.97 -2.11 2.03; Al -3.00 -4.18 -4.22; Al -6.03 -2.02 1.99; Al 2.97 4.25 -4.20; Al -6.00 -2.07 -2.08; Al -6.00 2.14 -2.07; Al -6.02 2.13 2.03; Ti -2.62 -3.88 4.81; N 2.66 -0.58 6.15; N 1.66 2.20 6.18; N 0.68 -2.83 6.21; N -1.32 2.81 6.20; Ti -4.62 1.74 4.92; N -2.31 -2.21 6.20; N 5.98 0.56 3.64; N 4.99 3.16 3.82; N -3.30 0.58 6.20; Al -2.98 -2.08 -6.23; Al 5.92 0.03 -4.21; Al 2.99 2.15 -6.27; Al -3.01 2.13 -6.30; Al -5.99 -4.17 0.01; Al 2.97 -2.09 -6.34; Al 5.94 4.26 0.05; Al -6.01 0.03 -4.22; N -5.85 2.88 3.76; Ti 1.02 -1.11 7.42; Ti 0.05 1.66 7.39; Ru 7.40 2.11 0.07; Ti 5.26 -2.90 4.84; Ru 7.43 0.04 -2.10; Ti -1.99 -0.52 7.44; Ru 7.45 -2.04 0.05; Ru 1.46 4.22 -6.33; Ru -7.49 0.03 2.07; Ru 7.45 -0.04 2.23; Ru -1.48 -4.21 -6.36; Ru -4.51 0.03 -6.33; Ru 4.43 0.05 -6.39; Ru -7.51 0.04 -2.10; Ru -7.51 -2.09 0.03; Ru -1.51 4.22 -6.39; Ru -7.52 2.17 0.08; N 4.63 1.59 6.15; N 3.65 -3.42 6.17; Ti 3.00 1.06 7.37; Ti -5.60 -3.27 4.75; N -1.31 -5.00 6.16; Ti -0.97 -3.36 7.39; N -7.00 -2.15 3.69; N 6.91 -2.45 3.73; Ti -6.63 -0.42 4.84; Ti 6.29 2.15 4.93; N -5.32 -1.63 6.13; Ti -2.97 2.25 7.40; Al 0.05 0.00 -8.32; N 3.65 4.41 6.14; N 5.64 -1.21 6.11; Al -5.99 -4.18 -4.20; Al 5.96 4.26 -4.20; Ti 3.99 -1.72 7.37; Ti 1.99 3.89 7.39; N -5.97 -5.03 3.64; Ti 1.99 -3.95 7.40; N -4.30 -4.39 6.09; Ti 5.25 4.93 4.80; Ru -1.50 -2.07 -8.35; N 1.34 0.56 8.62; Ru 7.42 -2.08 -4.17; Ti -3.97 -2.76 7.32; Al -2.96 -0.02 -8.27; Ru 7.43 2.15 -4.19; Ti 7.28 -0.68 4.88; Ru 7.42 4.26 -2.06; N -0.64 -1.69 8.62; Ru -4.49 -4.19 -6.34; Ru 4.45 4.25 -6.32; Ru -7.48 -4.18 -2.09; Ru 1.45 -2.05 -8.46; Ru -7.50 -2.07 -4.19; Ru -7.48 2.14 -4.19; Ru 7.46 4.23 2.18; N -7.95 0.76 3.85; Al 5.91 -2.08 -6.27; N -1.65 1.14 8.65; N -6.29 1.21 6.15; Ru -7.55 -4.10 2.32; Al 5.94 2.16 -6.27; Ti -4.98 0.08 7.39; Al -6.02 -2.08 -6.24; Ru 1.46 2.22 -8.51; Al 8.93 0.04 -0.01; Al -5.97 2.13 -6.30; Ru -1.44 2.06 -8.61; Al 3.01 0.04 -8.47; Al -9.02 0.03 0.01; N 7.95 2.69 3.73; N 2.33 -2.29 8.60; N 0.34 3.36 8.62; Al 8.85 2.18 2.04; Ti -7.63 2.36 4.92; N -3.63 -1.05 8.59; Al -0.02 -4.15 -8.41; Al 8.90 2.15 -2.08; Al 8.94 -2.07 -2.07; Al -0.07 4.30 -8.39; Ti 4.96 3.27 7.35; Al -8.98 2.15 -2.06; Al 8.98 -2.12 2.10; Al -8.98 2.11 2.13; Ti 5.95 0.48 7.35; N 4.32 -0.05 8.57; N 6.91 5.53 3.75; N 8.87 -0.15 3.73; N 3.31 2.76 8.60; Ru -4.43 -2.09 -8.32; Ru 7.41 0.04 -6.30; N 0.34 -4.51 8.61; Al -2.97 -4.17 -8.31; N -2.65 -3.89 8.56; N 6.62 3.83 6.11; Ru 4.44 -2.11 -8.47; Al 2.93 4.28 -8.31; N 7.61 0.99 6.10; Ru -4.41 2.05 -8.55; Ru -7.51 0.03 -6.38; Al 8.92 0.03 -4.20; Ti -0.34 -0.03 9.86; Ru 4.45 2.21 -8.55; Ti -5.97 2.88 7.36; Al -8.98 0.04 -4.22; N -4.64 1.71 8.62; N 0.95 -0.51 -10.02; Ti 2.66 -0.60 9.79; N -1.99 0.11 -9.97; Al 5.94 0.04 -8.30; Ti 1.67 2.22 9.83; N -7.30 -3.81 6.07; Ti -8.61 -2.64 4.85; Al -5.95 0.01 -8.38; N 0.03 2.32 -10.01; Ti -6.96 -2.16 7.28; Ti -1.28 2.82 9.86; Ti 0.68 -2.85 9.92; N -8.31 -0.99 6.10; Ti 6.96 -2.34 7.33; Ti -2.31 -2.26 9.87; N 2.93 1.61 -9.92; N 5.31 -2.87 8.58; Ti -3.34 0.60 9.97; N -1.04 -2.80 -10.14; Ti -7.66 -5.49 4.85; Ru 10.41 -2.04 0.10; Ru 7.45 6.36 -4.17; Ti -5.98 -4.93 7.32; Ru -7.49 -4.19 -6.33; Ru 7.45 4.28 -6.36; N 8.61 -1.82 6.10; N -5.64 -3.26 8.51; Ti -9.62 0.17 4.80; N 2.00 -3.36 -10.03; N -3.02 2.99 -9.93; N -6.63 -0.46 8.52; N 6.29 2.13 8.56; Ti -7.97 0.68 7.33; N 3.91 -0.99 -10.11; Ti 4.63 1.62 9.80; Al 8.90 -2.06 -6.20; Al 5.89 4.30 -8.35; Al 8.88 2.15 -6.28; Ti -1.32 -5.03 9.80; Al -5.99 -4.20 -8.34; Ti 7.94 2.65 7.30; Ti 3.70 -3.39 9.91; Al -8.93 2.15 -6.28; N -4.02 -2.12 -10.22; N 2.00 4.62 -10.01; N 5.30 4.97 8.54; N 7.30 -0.65 8.54; N -5.04 0.66 -10.05; N -9.29 1.83 6.11; Ti -5.32 -1.65 9.85; Ru 7.38 -2.03 -8.37; Ru -7.43 -2.04 -8.36; Ti 5.65 -1.19 9.81; Ru 7.37 2.19 -8.44; Ti 3.69 4.44 9.87; Ru -7.42 2.13 -8.46; Ti 6.96 5.50 7.32; Ti 8.91 -0.12 7.33; Ti -4.33 -4.41 9.80; N 5.94 1.13 -9.92; N -3.14 -4.92 -10.05; N -7.63 2.33 8.56; Ti -6.33 1.20 9.91; N 4.96 3.90 -10.03; Al 8.88 0.09 -8.30; Ti 6.65 3.81 9.74; Al -9.01 0.08 -8.53; N -8.63 -2.68 8.50; N 6.94 -1.64 -10.22; N -7.02 -1.47 -10.21; Ti 7.62 1.01 9.84; N -6.05 -4.25 -10.22; N -7.63 -5.49 8.51; Ru 7.33 6.37 -8.31; Ti -7.31 -3.81 9.79; Ti -8.31 -1.03 9.72; N -9.62 0.15 8.51; N -8.02 1.17 -10.14; N 7.92 3.36 -10.11; Ti 8.66 -1.81 9.90; N 8.93 0.55 -10.16; Ti -9.26 1.80 9.94; N 6.94 6.07 -10.21"}, "run_times": ["relaxations with the learned potential PET-MAD, which propose the guest's sites, 3 runs (128 to 303 atoms): 54 to 737 s each on 16 vCPUs (AMD EPYC, Intel Xeon).", "r²SCAN relaxation, 2 runs (128 atoms): 128 to 148 s each on 8 vCPUs (AMD EPYC).", "r²SCAN single point, with a search for lower electronic states, in the DFT code, 2 runs (128 to 303 atoms): 37 to 233 s each on one H200.", "r²SCAN single point, with a search for lower electronic states, in the DFT code (128 atoms): 259 s on 16 vCPUs (AMD EPYC).", "PBEsol stresses of the perfect crystal, for its lattice, in the DFT code (2 atoms): 5 s on 16 vCPUs (AMD EPYC).", "PBEsol single point, with a search for lower electronic states, in the DFT code (128 atoms): 117 s on 16 vCPUs (Intel Xeon).", "PBEsol single point, with a search for lower electronic states, in the DFT code, 3 runs (128 to 303 atoms): 22 to 68 s each on one H200.", "RPBE stresses of the perfect crystal, for its lattice, in the DFT code (2 atoms): 5 s on 16 vCPUs (AMD EPYC).", "RPBE single point, with a search for lower electronic states, in the DFT code (128 atoms): 363 s on 16 vCPUs (Intel Xeon).", "RPBE single point, with a search for lower electronic states, in the DFT code, 3 runs (128 to 303 atoms): 24 to 67 s each on one H100.", "r²SCAN relaxation, 10 runs (303 atoms): 300 to 972 s each on 16 vCPUs (AMD EPYC, Intel Xeon).", "r²SCAN single point, with a search for lower electronic states, in the DFT code, 8 runs (303 atoms): 892 to 1,744 s each on 32 vCPUs (AMD EPYC, AMD EPYC 9755, Intel Xeon, Intel Xeon 6975P-C).", "PBEsol single point, with a search for lower electronic states, in the DFT code, 2 runs (303 atoms): 37 to 66 s each on one H100.", "RPBE single point, with a search for lower electronic states, in the DFT code, 2 runs (303 atoms): 43 to 70 s each on one H200.", "r²SCAN relaxation (303 atoms): 37 s on one H200.", "r²SCAN relaxation, 3 runs (303 atoms): 24 to 26 s each on one H100.", "r²SCAN single point, with a search for lower electronic states, in the DFT code (303 atoms): 233 s on one H100."]}